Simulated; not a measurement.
{"series": "A free film of a compound in the phase antipolar orthorhombic (Pbca) with (010) faces, 4 layers of cations thick, at its crystal's own lattice, bare", "what_changes": "the compound", "about": "These values are gathered from the members' own records, and the series may have further members that aren't given here. A pair of members is compared in the methods that have both. The methods disagree on it if two put it in opposite orders, each by more than any stated margin, and it's otherwise too close to tell if one is within that margin. Signs are counted likewise. A percentage is null where the mean size is within the margin. Agreement between methods doesn't show that they're right.", "quantities": [{"quantity": "the mean surface energy of its two faces, in J/m²", "methods_and_checks": ["Single points, in VASP unless another code is named, on r²SCAN+rVV10 structures that the learned potential PET-MAD searched, at 0 K with static nuclei. One-shot HSE06 is HSE06's energy and levels on r²SCAN+rVV10's orbitals, without self-consistency. r²SCAN+rVV10's bare surface energies, as means over Wulff shapes, against 17 measured on oxides, nearly all by calorimetry on powders: 28% off on average (our mark is 25%), and 7 are too large in size; the changes between them are 79% off (mark 50%), and 37 of 49 go the right way. This missed our marks. The measurements disagree too: monoclinic ZrO2 has 3.45 J/m² by its heat of solution (Radha et al., 2009), and 1.93 by that of adsorbing water (Drazin and Castro, 2015). r²SCAN+rVV10's shifts of the outer atoms, against 18 from diffraction on TiO2, Al2O3, MgO and ZnO: 64% off on average (our mark is 40%), and 12 are too large in size; 16 of 18 have the right sign. This missed our marks. A search with twice the effort, from another seed, found a lower form, by over 0.02 J/m², in 0 of 40 bare films that keep their phase. The largest gain was 0.00 J/m², or 0% of their mean surface energy. The records give the forms so found, but a film with no such start may have missed as much."], "members": [{"member": "HfO2", "note": "A film that we count as having left this phase is 0.20 J/m² lower in r²SCAN+rVV10. Any faces with which it leaves its phase are passed over, so its faces needn't be those that it has at other thicknesses.", "r²SCAN+rVV10": 2.184, "r²SCAN": 1.912, "PBEsol": 1.775, "LDA": 1.995, "one-shot HSE06": 1.723, "HSE06": 1.717}, {"member": "ZrO2", "note": "A film that we count as having left this phase is 0.20 J/m² lower in r²SCAN+rVV10. Any faces with which it leaves its phase are passed over, so its faces needn't be those that it has at other thicknesses.", "r²SCAN+rVV10": 1.934, "r²SCAN": 1.684, "PBEsol": 1.541, "LDA": 1.763, "one-shot HSE06": 1.511}, {"member": "Hf0.5Zr0.5O2", "note": "A film that we count as having left this phase is 0.18 J/m² lower in r²SCAN+rVV10. Any faces with which it leaves its phase are passed over, so its faces needn't be those that it has at other thicknesses.", "r²SCAN+rVV10": 2.049, "r²SCAN": 1.788, "PBEsol": 1.65, "LDA": 1.871, "one-shot HSE06": 1.609, "HSE06": 1.605}], "agreement": {"margin": 0.02, "all methods": {"on_each_member's_sign": {"agree": 3, "disagree": 0}, "on_each_pair's_order": {"agree": 3, "disagree": 0}}, "r²SCAN against r²SCAN+rVV10": {"on_each_member's_sign": {"agree": 3, "disagree": 0}, "on_each_pair's_order": {"agree": 3, "disagree": 0}, "mean_difference": -0.261, "mean_absolute_difference_as_percent_of_the_mean_size": 12.7, "mean_absolute_difference_in_changes_between_members_as_percent_of_their_mean_size": 8.8}, "PBEsol against r²SCAN+rVV10": {"on_each_member's_sign": {"agree": 3, "disagree": 0}, "on_each_pair's_order": {"agree": 3, "disagree": 0}, "mean_difference": -0.4, "mean_absolute_difference_as_percent_of_the_mean_size": 19.5, "mean_absolute_difference_in_changes_between_members_as_percent_of_their_mean_size": 6.4}, "LDA against r²SCAN+rVV10": {"on_each_member's_sign": {"agree": 3, "disagree": 0}, "on_each_pair's_order": {"agree": 3, "disagree": 0}, "mean_difference": -0.179, "mean_absolute_difference_as_percent_of_the_mean_size": 8.7, "mean_absolute_difference_in_changes_between_members_as_percent_of_their_mean_size": 7.2}, "one-shot HSE06 against r²SCAN+rVV10": {"on_each_member's_sign": {"agree": 3, "disagree": 0}, "on_each_pair's_order": {"agree": 3, "disagree": 0}, "mean_difference": -0.441, "mean_absolute_difference_as_percent_of_the_mean_size": 21.5, "mean_absolute_difference_in_changes_between_members_as_percent_of_their_mean_size": 15.2}, "HSE06 against r²SCAN+rVV10": {"on_each_member's_sign": {"agree": 2, "disagree": 0}, "on_each_pair's_order": {"agree": 1, "disagree": 0}, "mean_difference": -0.456, "mean_absolute_difference_as_percent_of_the_mean_size": 21.5, "mean_absolute_difference_in_changes_between_members_as_percent_of_their_mean_size": 17.0}}}, {"quantity": "the film's energy over the compound's usual crystal, in meV per cation", "methods_and_checks": ["Single points, in VASP unless another code is named, on r²SCAN+rVV10 structures that the learned potential PET-MAD searched, at 0 K with static nuclei. One-shot HSE06 is HSE06's energy and levels on r²SCAN+rVV10's orbitals, without self-consistency. r²SCAN+rVV10's bare surface energies, as means over Wulff shapes, against 17 measured on oxides, nearly all by calorimetry on powders: 28% off on average (our mark is 25%), and 7 are too large in size; the changes between them are 79% off (mark 50%), and 37 of 49 go the right way. This missed our marks. The measurements disagree too: monoclinic ZrO2 has 3.45 J/m² by its heat of solution (Radha et al., 2009), and 1.93 by that of adsorbing water (Drazin and Castro, 2015). r²SCAN+rVV10's shifts of the outer atoms, against 18 from diffraction on TiO2, Al2O3, MgO and ZnO: 64% off on average (our mark is 40%), and 12 are too large in size; 16 of 18 have the right sign. This missed our marks. A search with twice the effort, from another seed, found a lower form, by over 0.02 J/m², in 0 of 40 bare films that keep their phase. The largest gain was 0.00 J/m², or 0% of their mean surface energy. The records give the forms so found, but a film with no such start may have missed as much."], "members": [{"member": "HfO2", "note": "A film that we count as having left this phase is 0.20 J/m² lower in r²SCAN+rVV10. Any faces with which it leaves its phase are passed over, so its faces needn't be those that it has at other thicknesses.", "r²SCAN+rVV10": 880.9, "r²SCAN": 794.5, "PBEsol": 738.8, "LDA": 811.9, "one-shot HSE06": 732.9, "HSE06": 731.7}, {"member": "ZrO2", "note": "A film that we count as having left this phase is 0.20 J/m² lower in r²SCAN+rVV10. Any faces with which it leaves its phase are passed over, so its faces needn't be those that it has at other thicknesses.", "r²SCAN+rVV10": 793.8, "r²SCAN": 712.5, "PBEsol": 656.6, "LDA": 730.7, "one-shot HSE06": 658.1}, {"member": "Hf0.5Zr0.5O2", "note": "A film that we count as having left this phase is 0.18 J/m² lower in r²SCAN+rVV10. Any faces with which it leaves its phase are passed over, so its faces needn't be those that it has at other thicknesses.", "r²SCAN+rVV10": 832.7, "r²SCAN": 749.0, "PBEsol": 694.3, "LDA": 767.7, "one-shot HSE06": 691.8, "HSE06": 690.8}], "agreement": {"margin": 3.0, "all methods": {"on_each_member's_sign": {"agree": 3, "disagree": 0}, "on_each_pair's_order": {"agree": 3, "disagree": 0}}, "r²SCAN against r²SCAN+rVV10": {"on_each_member's_sign": {"agree": 3, "disagree": 0}, "on_each_pair's_order": {"agree": 3, "disagree": 0}, "mean_difference": -83.8, "mean_absolute_difference_as_percent_of_the_mean_size": 10.0, "mean_absolute_difference_in_changes_between_members_as_percent_of_their_mean_size": 5.9}, "PBEsol against r²SCAN+rVV10": {"on_each_member's_sign": {"agree": 3, "disagree": 0}, "on_each_pair's_order": {"agree": 3, "disagree": 0}, "mean_difference": -139.0, "mean_absolute_difference_as_percent_of_the_mean_size": 16.7, "mean_absolute_difference_in_changes_between_members_as_percent_of_their_mean_size": 5.6}, "LDA against r²SCAN+rVV10": {"on_each_member's_sign": {"agree": 3, "disagree": 0}, "on_each_pair's_order": {"agree": 3, "disagree": 0}, "mean_difference": -65.7, "mean_absolute_difference_as_percent_of_the_mean_size": 7.9, "mean_absolute_difference_in_changes_between_members_as_percent_of_their_mean_size": 6.8}, "one-shot HSE06 against r²SCAN+rVV10": {"on_each_member's_sign": {"agree": 3, "disagree": 0}, "on_each_pair's_order": {"agree": 3, "disagree": 0}, "mean_difference": -142.0, "mean_absolute_difference_as_percent_of_the_mean_size": 16.9, "mean_absolute_difference_in_changes_between_members_as_percent_of_their_mean_size": 14.1}, "HSE06 against r²SCAN+rVV10": {"on_each_member's_sign": {"agree": 2, "disagree": 0}, "on_each_pair's_order": {"agree": 1, "disagree": 0}, "mean_difference": -146.0, "mean_absolute_difference_as_percent_of_the_mean_size": 17.0, "mean_absolute_difference_in_changes_between_members_as_percent_of_their_mean_size": 15.1}}}, {"quantity": "the film's gap, in eV", "methods_and_checks": ["Single points, in VASP unless another code is named, on r²SCAN+rVV10 structures that the learned potential PET-MAD searched, at 0 K with static nuclei. One-shot HSE06 is HSE06's energy and levels on r²SCAN+rVV10's orbitals, without self-consistency. The crystals' ionisation energies in HSE06, one-shot or self-consistent, against 9 from photoemission on oxides and GaN: 7% off on average (our mark is 10%), and 3 are too large in size; the changes between them are 71% off (mark 50%), and 24 of 27 go the right way. This missed our marks. A search with twice the effort, from another seed, found a lower form, by over 0.02 J/m², in 0 of 40 bare films that keep their phase. The largest gain was 0.00 J/m², or 0% of their mean surface energy. The records give the forms so found, but a film with no such start may have missed as much. One-shot gaps are wider than self-consistent ones by 10% in TiO2, 32% in CeO2, and within 5% of them in our other compounds that had both."], "members": [{"member": "HfO2", "note": "A film that we count as having left this phase is 0.20 J/m² lower in r²SCAN+rVV10. Any faces with which it leaves its phase are passed over, so its faces needn't be those that it has at other thicknesses.", "r²SCAN+rVV10": 4.06, "one-shot HSE06": 5.34, "HSE06": 5.19}, {"member": "ZrO2", "note": "A film that we count as having left this phase is 0.20 J/m² lower in r²SCAN+rVV10. Any faces with which it leaves its phase are passed over, so its faces needn't be those that it has at other thicknesses.", "r²SCAN+rVV10": 3.69, "one-shot HSE06": 4.93}, {"member": "Hf0.5Zr0.5O2", "note": "A film that we count as having left this phase is 0.18 J/m² lower in r²SCAN+rVV10. Any faces with which it leaves its phase are passed over, so its faces needn't be those that it has at other thicknesses.", "r²SCAN+rVV10": 3.69, "one-shot HSE06": 4.93, "HSE06": 4.79}], "agreement": {"margin": 0.05, "all methods": {"on_each_member's_sign": {"agree": 3, "disagree": 0}, "on_each_pair's_order": {"agree": 2, "disagree": 0, "too_close_to_tell": 1}}, "one-shot HSE06 against r²SCAN+rVV10": {"on_each_member's_sign": {"agree": 3, "disagree": 0}, "on_each_pair's_order": {"agree": 2, "disagree": 0, "too_close_to_tell": 1}, "mean_difference": 1.25, "mean_absolute_difference_as_percent_of_the_mean_size": 32.9, "mean_absolute_difference_in_changes_between_members_as_percent_of_their_mean_size": 10.8}, "HSE06 against r²SCAN+rVV10": {"on_each_member's_sign": {"agree": 2, "disagree": 0}, "on_each_pair's_order": {"agree": 1, "disagree": 0}, "mean_difference": 1.12, "mean_absolute_difference_as_percent_of_the_mean_size": 28.8, "mean_absolute_difference_in_changes_between_members_as_percent_of_their_mean_size": 8.1}}}, {"quantity": "the crystal's ionisation energy through the film's faces, as their mean, in eV", "methods_and_checks": ["Single points, in VASP unless another code is named, on r²SCAN+rVV10 structures that the learned potential PET-MAD searched, at 0 K with static nuclei. One-shot HSE06 is HSE06's energy and levels on r²SCAN+rVV10's orbitals, without self-consistency. The crystals' ionisation energies in HSE06, one-shot or self-consistent, against 9 from photoemission on oxides and GaN: 7% off on average (our mark is 10%), and 3 are too large in size; the changes between them are 71% off (mark 50%), and 24 of 27 go the right way. This missed our marks. A search with twice the effort, from another seed, found a lower form, by over 0.02 J/m², in 0 of 40 bare films that keep their phase. The largest gain was 0.00 J/m², or 0% of their mean surface energy. The records give the forms so found, but a film with no such start may have missed as much. One-shot gaps are wider than self-consistent ones by 10% in TiO2, 32% in CeO2, and within 5% of them in our other compounds that had both."], "members": [{"member": "HfO2", "note": "A film that we count as having left this phase is 0.20 J/m² lower in r²SCAN+rVV10. Any faces with which it leaves its phase are passed over, so its faces needn't be those that it has at other thicknesses.", "r²SCAN+rVV10": 9.23, "one-shot HSE06": 9.98, "HSE06": 10.03}, {"member": "ZrO2", "note": "A film that we count as having left this phase is 0.20 J/m² lower in r²SCAN+rVV10. Any faces with which it leaves its phase are passed over, so its faces needn't be those that it has at other thicknesses.", "r²SCAN+rVV10": 8.87, "one-shot HSE06": 9.63}, {"member": "Hf0.5Zr0.5O2", "note": "A film that we count as having left this phase is 0.18 J/m² lower in r²SCAN+rVV10. Any faces with which it leaves its phase are passed over, so its faces needn't be those that it has at other thicknesses.", "r²SCAN+rVV10": 9.01, "one-shot HSE06": 9.77, "HSE06": 9.83}], "agreement": {"margin": 0.05, "all methods": {"on_each_member's_sign": {"agree": 3, "disagree": 0}, "on_each_pair's_order": {"agree": 3, "disagree": 0}}, "one-shot HSE06 against r²SCAN+rVV10": {"on_each_member's_sign": {"agree": 3, "disagree": 0}, "on_each_pair's_order": {"agree": 3, "disagree": 0}, "mean_difference": 0.757, "mean_absolute_difference_as_percent_of_the_mean_size": 8.4, "mean_absolute_difference_in_changes_between_members_as_percent_of_their_mean_size": 2.8}, "HSE06 against r²SCAN+rVV10": {"on_each_member's_sign": {"agree": 2, "disagree": 0}, "on_each_pair's_order": {"agree": 1, "disagree": 0}, "mean_difference": 0.81, "mean_absolute_difference_as_percent_of_the_mean_size": 8.9, "mean_absolute_difference_in_changes_between_members_as_percent_of_their_mean_size": 9.1}}}, {"quantity": "the mean surface stress, in N/m", "methods_and_checks": ["Single points, in VASP unless another code is named, on r²SCAN+rVV10 structures that the learned potential PET-MAD searched, at 0 K with static nuclei. One-shot HSE06 is HSE06's energy and levels on r²SCAN+rVV10's orbitals, without self-consistency. It hasn't been checked against measurements. A search with twice the effort, from another seed, found a lower form, by over 0.02 J/m², in 0 of 40 bare films that keep their phase. The largest gain was 0.00 J/m², or 0% of their mean surface energy. The records give the forms so found, but a film with no such start may have missed as much."], "members": [{"member": "HfO2", "note": "A film that we count as having left this phase is 0.20 J/m² lower in r²SCAN+rVV10. Any faces with which it leaves its phase are passed over, so its faces needn't be those that it has at other thicknesses.", "r²SCAN+rVV10": -3.48}, {"member": "ZrO2", "note": "A film that we count as having left this phase is 0.20 J/m² lower in r²SCAN+rVV10. Any faces with which it leaves its phase are passed over, so its faces needn't be those that it has at other thicknesses.", "r²SCAN+rVV10": -3.31}, {"member": "Hf0.5Zr0.5O2", "note": "A film that we count as having left this phase is 0.18 J/m² lower in r²SCAN+rVV10. Any faces with which it leaves its phase are passed over, so its faces needn't be those that it has at other thicknesses.", "r²SCAN+rVV10": -3.41}]}]}